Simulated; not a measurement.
{"material": "amorphous Al₉₂Sc₈ oxide", "nominal_atomic_percent": {"Al": 36.8, "O": 60.0, "Sc": 3.2}, "how_its_cells_were_made": "The learned potential PET-MAD-S 1.6 cooled 6 melts of about 100 atoms (starting temperature 3100 to 3300 K) at 69 to 73 K/ps, with its pressure corrected to DFT's, to 45% of their starting temperature, and then to 300 K in a few ps. VASP, in r²SCAN+rVV10 without spin, then relaxed each glass's atoms and volume at 0 K. Springs kept the hot anions from pairing. So fast a quench leaves more disorder than a real glass has, and the composition may really crystallise or unmix.", "cell": "Number 1 of 6. One cell's values scatter about the glass's.", "atoms_in_the_cell": {"Al": 37, "O": 60, "Sc": 3}, "structure": {"method": "A learned potential's quench, last relaxed in r²SCAN+rVV10 by our DFT code.", "cubic_cell_side_angstrom": 10.265, "positions_angstrom": {"Al": [[8.07, 6.32, 1.49], [4.01, 0.67, 0.81], [1.27, 1.62, 1.52], [9.65, 6.82, 6.28], [3.1, 8.86, 3.35], [0.1, 4.37, 2.37], [7.91, 4.23, 6.86], [1.16, 6.82, 1.82], [1.19, 8.0, 9.22], [2.51, 5.59, 9.51], [9.4, 0.8, 2.87], [5.08, 9.27, 8.48], [6.25, 6.29, 9.33], [3.38, 2.68, 6.42], [8.16, 8.11, 4.19], [7.33, 1.13, 6.98], [0.54, 4.3, 5.36], [0.1, 2.02, 7.01], [4.82, 5.4, 7.12], [7.3, 3.28, 9.31], [4.15, 3.39, 9.51], [5.65, 4.04, 4.71], [2.84, 10.0, 6.06], [5.66, 9.77, 4.86], [2.12, 1.7, 4.17], [7.21, 0.25, 9.79], [0.22, 3.58, 9.68], [9.49, 9.43, 0.41], [8.01, 5.03, 4.02], [2.17, 0.93, 8.62], [5.1, 7.16, 4.73], [6.69, 1.49, 3.79], [2.33, 6.97, 6.61], [0.62, 8.89, 4.48], [9.32, 5.93, 8.91], [4.28, 6.37, 1.67], [2.96, 3.91, 1.92]], "O": [[5.57, 2.79, 3.5], [2.71, 2.28, 2.54], [1.9, 3.16, 5.42], [3.63, 9.94, 7.72], [7.74, 9.48, 0.9], [5.3, 9.94, 10.2], [4.1, 9.01, 4.99], [3.85, 4.94, 8.5], [9.82, 5.95, 1.75], [0.39, 8.03, 0.54], [8.05, 1.86, 2.87], [0.71, 2.25, 8.67], [0.99, 5.93, 5.98], [7.26, 1.93, 0.1], [1.23, 9.66, 8.85], [0.72, 5.27, 9.36], [1.53, 7.87, 3.23], [4.5, 4.7, 2.1], [2.71, 6.64, 0.78], [0.52, 1.75, 3.38], [4.58, 3.91, 6.08], [6.55, 8.28, 5.06], [6.45, 5.26, 7.68], [7.97, 6.49, 9.97], [7.23, 2.74, 7.65], [0.33, 3.14, 1.11], [1.95, 10.11, 4.2], [3.42, 2.33, 8.17], [2.4, 1.05, 0.18], [6.52, 0.05, 8.08], [7.36, 3.85, 5.21], [2.72, 4.0, 0.16], [9.72, 3.54, 6.52], [5.99, 5.7, 4.4], [10.21, 0.44, 1.33], [5.63, 6.91, 0.71], [5.46, 7.59, 8.4], [1.74, 8.51, 6.05], [8.88, 10.02, 9.12], [4.32, 7.44, 3.1], [9.34, 9.43, 3.58], [4.68, 2.29, 0.6], [6.08, 10.2, 3.22], [3.97, 6.55, 6.05], [8.83, 4.11, 9.32], [8.78, 5.71, 7.25], [5.95, 4.28, 9.94], [1.74, 5.02, 2.58], [7.56, 4.79, 2.28], [6.48, 0.94, 5.48], [3.78, 9.72, 2.01], [9.04, 0.91, 6.68], [1.4, 0.8, 6.78], [10.06, 7.52, 8.15], [2.39, 7.03, 8.39], [7.52, 7.57, 2.59], [9.73, 4.29, 3.97], [8.72, 6.49, 4.72], [3.56, 1.31, 5.35], [9.53, 8.5, 5.73]], "Sc": [[6.03, 8.78, 1.7], [6.18, 3.33, 1.59], [9.98, 9.56, 7.5]]}}, "density": {"method": "The volume that VASP's r²SCAN+rVV10 gave after the learned potential's quench.", "known_error": "It was 4% from the measured density (root mean square) in 45 oxide glasses and dense films.", "g_per_cm3": 3.21}, "thermal_conductivity": {"method": "Calculated by the harmonic theory of Allen and Feldman, in r²SCAN+rVV10 without spin, by our plane-wave PAW DFT code. That relaxed the cell's atoms again at its volume, to 0.003 eV/Å, and found its force constants by perturbation theory, at 500 eV and Γ. They were interpolated to 4×4×4 wavevectors, with the long-ranged forces of the Born charges. A mode's diffusivity sums its couplings to the others by the heat flux, and we gave that sum's delta function a Gaussian's standard deviation of 1.5 meV, which is four spacings of the lower half of the modes. The modes have Bose–Einstein statistics, and the structure is frozen at every temperature. Anharmonicity, the long free paths of sound waves, any electrons' heat and a film's interfaces are left out.", "known_error": "It usually reads low, and it failed its check on films. For about 55 bulk oxide glasses at room temperature, it gave a median 0.8 of the measured value, and 0.65 to 1.1 for eight in ten. About a quarter of those were measured as diffusivities, which we multiplied by our own heat capacities. For 19 oxide and nitride films the median was 0.8 too, but that range was 0.5 to 1.6, and it predicted the changes between one laboratory's films no better than assuming none. In–Zn and In–Ga–Zn oxides read 0.45 to 0.75, and no oxide of Hf or Zr could be checked. Other temperatures are nearly unchecked, and the cold values can be much lower still, as Si₃N₄'s was at 100 K.", "at_300_k_w_per_m_k": 1.52, "along_x_y_and_z_at_300_k_w_per_m_k": [1.46, 1.59, 1.5], "by_temperature_w_per_m_k": {"100 K": 0.568, "150 K": 0.912, "200 K": 1.18, "250 K": 1.37, "300 K": 1.52, "400 K": 1.7, "500 K": 1.81, "600 K": 1.87}}, "dielectric_response": {"method": "Perturbation theory in r²SCAN+rVV10 by our DFT code, on a shifted 2×2×2 mesh, with the ions' part from the harmonic modes at Γ. One soft mode can dominate that part in a cell.", "known_error": "These weren't themselves checked against measurements. In 356 oxide cells both constants were a median 2% above those of a method in VASP, whose static constant erred by about 25% against measured oxides. That one was 1.6 to 1.8 times too high for five of nine films with much La or Zr, and only 0.4 to 0.6 of the four highest measured constants, those of Nb₂O₅, SrTa₂O₆, LaLuO₃ and a bismuth borate.", "electronic_dielectric_constant": 2.93, "static_dielectric_constant": 9.12, "mean_born_charges_e": {"Al": 2.77, "O": -1.88, "Sc": 3.49}}, "run_times": ["r²SCAN+rVV10 relaxation, perturbation theory with a field and Allen–Feldman sums in our DFT code (100 atoms): 319 s on 16 vCPUs (AMD EPYC)."]}